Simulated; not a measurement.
{"material": "amorphous Si₃₃Te₆₇", "nominal_atomic_percent": {"Si": 33.0, "Te": 67.0}, "how_its_cells_were_made": "A learned potential (a NEP) cooled 6 melts of about 100 atoms (starting temperature 1200 K) at 0.7 K/ps, under 0.3 GPa, and another, PET-MAD, annealed them. VASP, in r²SCAN+rVV10 without spin, then relaxed each glass's atoms and volume at 0 K. The melts were cooled under a load, which was chosen to bring six trial glasses near their measured densities. So fast a quench leaves more disorder than a real glass has, and the composition may really crystallise or unmix.", "cell": "Number 3 of 6. One cell's values scatter about the glass's.", "atoms_in_the_cell": {"Si": 33, "Te": 67}, "structure": {"method": "A learned potential's quench, last relaxed in r²SCAN+rVV10 by our DFT code.", "cubic_cell_side_angstrom": 15.376, "positions_angstrom": {"Si": [[6.11, 9.53, 6.17], [5.07, 8.19, 14.79], [8.22, 2.97, 7.51], [7.83, 11.03, 3.3], [0.36, 10.75, 2.83], [9.48, 9.16, 8.54], [6.21, 6.01, 6.85], [12.3, 10.44, 8.69], [3.65, 14.13, 10.92], [0.96, 4.04, 10.16], [1.15, 13.05, 5.96], [0.68, 6.99, 11.12], [14.2, 10.03, 9.96], [6.03, 7.28, 8.85], [14.95, 2.03, 4.53], [1.58, 12.33, 12.71], [0.33, 15.15, 6.68], [4.89, 3.15, 15.35], [8.26, 10.25, 6.83], [11.87, 2.66, 13.8], [14.82, 11.44, 6.41], [12.59, 4.97, 1.29], [4.96, 3.94, 9.47], [13.14, 11.6, 13.95], [13.14, 1.8, 10.87], [14.82, 6.81, 2.9], [8.54, 12.85, 1.99], [0.03, 11.26, 0.57], [9.29, 0.11, 6.78], [10.85, 12.2, 14.2], [7.42, 10.65, 14.79], [2.3, 2.05, 1.89], [7.32, 9.59, 1.51]], "Te": [[11.51, 2.97, 2.39], [0.2, 14.86, 9.2], [1.41, 6.14, 8.84], [5.75, 7.44, 4.83], [15.28, 1.32, 2.12], [9.38, 13.98, 8.78], [13.56, 4.08, 5.15], [5.99, 1.57, 1.67], [14.18, 1.72, 13.17], [0.53, 9.83, 8.11], [9.46, 10.21, 13.43], [1.7, 1.76, 5.88], [3.03, 11.68, 10.76], [10.83, 11.96, 1.39], [10.87, 1.14, 0.17], [7.28, 3.0, 9.87], [2.18, 8.61, 12.28], [0.37, 4.91, 12.46], [8.59, 7.41, 1.51], [5.63, 11.45, 4.55], [6.34, 3.22, 13.32], [1.39, 8.45, 2.57], [13.73, 10.57, 4.29], [8.54, 15.15, 2.98], [11.65, 8.32, 7.48], [7.08, 1.17, 6.16], [10.61, 2.16, 7.53], [1.85, 12.66, 3.56], [8.51, 5.17, 6.34], [2.99, 4.11, 3.19], [2.33, 11.27, 14.89], [3.35, 12.68, 7.16], [8.24, 7.57, 10.01], [3.45, 15.11, 8.52], [3.08, 2.5, 10.44], [3.09, 6.75, 14.28], [4.85, 5.31, 1.32], [7.39, 12.56, 7.49], [15.13, 5.08, 1.12], [6.13, 14.6, 11.27], [12.85, 14.96, 9.74], [14.47, 12.08, 11.7], [13.7, 7.89, 11.12], [11.63, 5.11, 14.34], [10.81, 2.57, 11.49], [10.38, 10.83, 10.21], [4.85, 9.22, 1.7], [7.07, 6.53, 14.74], [9.65, 9.98, 4.73], [10.24, 14.11, 4.89], [14.29, 13.43, 15.28], [6.8, 12.98, 0.17], [12.33, 7.15, 2.63], [2.04, 14.81, 12.76], [10.46, 14.36, 13.14], [6.36, 0.4, 13.72], [4.69, 9.36, 8.27], [0.0, 6.11, 5.27], [2.52, 2.59, 14.82], [13.53, 0.16, 5.49], [12.7, 12.48, 7.31], [14.24, 3.24, 9.07], [4.85, 6.12, 10.75], [3.8, 0.04, 2.3], [13.91, 9.46, 15.01], [4.49, 4.17, 7.0], [5.6, 9.99, 13.14]]}}, "density": {"method": "The volume that VASP's r²SCAN+rVV10 gave after the learned potential's quench.", "known_error": "It was about 4% under the measured density in 32 chalcogenide glasses and films.", "g_per_cm3": 4.33}, "thermal_conductivity": {"method": "Calculated by the harmonic theory of Allen and Feldman, in r²SCAN+rVV10 without spin, by our plane-wave PAW DFT code. That relaxed the cell's atoms again at its volume, to 0.003 eV/Å, and found its force constants by perturbation theory, at 300 eV and Γ. They were interpolated to 4×4×4 wavevectors, with the long-ranged forces of the Born charges. A mode's diffusivity sums its couplings to the others by the heat flux, and we gave that sum's delta function a Gaussian's standard deviation of 0.34 meV, which is four spacings of the lower half of the modes. The modes have Bose–Einstein statistics, and the structure is frozen at every temperature. Anharmonicity, the long free paths of sound waves, any electrons' heat and a film's interfaces are left out.", "known_error": "It usually reads low, and it failed its check on changes. For about 35 chalcogenide glasses and films at room temperature, it gave a median of about 0.75 of the measured value, and 0.6 to 1.15 for eight in ten. Most bulk selenides read about 0.7, as did Ge₂Sb₂Te₅, the best-measured film, while one laboratory's films and two Te-rich glasses mostly read high. It followed the changes among bulk Ge–Ga–Se glasses, but among like tellurides it did worse than assuming none. Other temperatures are unchecked, and many such glasses soften or crystallise below 600 K.", "at_300_k_w_per_m_k": 0.114, "along_x_y_and_z_at_300_k_w_per_m_k": [0.0919, 0.133, 0.117], "by_temperature_w_per_m_k": {"100 K": 0.102, "150 K": 0.108, "200 K": 0.111, "250 K": 0.113, "300 K": 0.114, "400 K": 0.115, "500 K": 0.116, "600 K": 0.116}}, "dielectric_response": {"method": "Perturbation theory in r²SCAN+rVV10 by our DFT code, on one shifted k-point, with the ions' part from the harmonic modes at Γ. One soft mode can dominate that part in a cell.", "known_error": "These weren't checked against measurements, and defect levels in a quenched cell's gap can inflate them. In 99 chalcogenide cells the electronic constant was a median 6% above that of a method in VASP, and the static one 9%. In this cell, the program warned that the k-points may be too few for this response.", "electronic_dielectric_constant": 8.34, "static_dielectric_constant": 10.9, "mean_born_charges_e": {"Si": 1.71, "Te": -0.84}}, "run_times": ["r²SCAN+rVV10 relaxation, perturbation theory with a field and Allen–Feldman sums in our DFT code (100 atoms): 2,657 s on 16 vCPUs (AMD EPYC)."]}